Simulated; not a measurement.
{"capacitor": "A film of polar (Pca2₁) ZrO₂ (001), 8 cation planes thick, at the polar bulk's lattice, between W(110) electrodes, with 1/2 N added for each outermost cation at the top face", "model": "It's a periodic stack at 0 K, which starts as one domain with abrupt, coherent interfaces, though the search may move their outermost anions. One slab of the electrode joins the film's top to the next image's bottom, which shorts the capacitor. The cell's area is 80.0 Å², each plane has 6 of the film's cations, and the electrodes are strained onto it. Unless a change is named, the film starts stoichiometric, with each face ending in half of a plane of O, one for each outermost cation. Polarisation is counted from the cubic fluorite's, with every O kept between its two planes of cations.", "method": "Plane-wave PAW DFT in VASP 6.6.1 at 520 eV, with 2 irreducible k-points, Gaussian smearing of 0.15 eV and no spin. For each face the learned potential PET-MAD proposed structures, from a basin-hopping search of the registry and the outermost atoms' places, at one orientation of the electrode. Where it found several low ones, they were ranked by three DFT steps each, in a film of 6 cation planes whose middle was held as in the bulk. The whole stack's atoms and its third cell vector were then relaxed in r²SCAN+rVV10, with PET-MAD proposing the steps. Every other method is a single point on that structure. A barrier is the distance from the Fermi level to the film's band edge, extrapolated to its outermost cations along the straight line of the electrostatic potential at its middle's atoms, whose slope is the field. In a polar (001) fluorite that line is fitted with a tail from each face, which falls to 31% a plane, so its field is the one that the middle would have without the faces' distortions. r²SCAN+rVV10's edges are those of a crystal that repeats the film's middle, on a Γ-centred mesh and without spin–orbit coupling. Each other method's edges are those, moved by its difference from r²SCAN+rVV10 in the bulk. r²SCAN+rVV10, PBEsol, LDA and RPBE, whose gaps are too small, are each self-consistent in the whole stack, as is TASK, whose gap is wider. The values with HSE06's edges keep r²SCAN+rVV10's potential and Fermi level in the stack. The polarisation is the Berry phase of the crystal that repeats the middle, and the displacement field adds the electrons' response to the film's field, by PBEsol's optical permittivity. A layer's offset is null where it lacks a fifth or more of the bulk's anions. A contact is a pair within 1.2 times the sum of its covalent radii, and isn't a bond where anions lie between two metals.", "known_errors": "These ideal interfaces miss our marks against measured ones, which are rough, oxidised and full of defects. Our 52 barriers with HSE06's edges are a mean of 0.6 eV (28%) off, counting three that we couldn't calculate as wholly wrong, and their changes between electrodes 0.47 eV (94%), with 71% of signs right. In GaN the Fermi level always came out too near the valence band, by up to 1.2 eV. In our own tests, HSE06 in the whole stack differed from its edges alone by a mean of 0.15 eV, and by up to 0.7 (25%). An electrode twice as thick moved two stacks' barriers by up to 0.07 eV (3%), and Quantum ESPRESSO matched VASP's PBEsol barriers to a mean of 0.01 eV (under 1%). The barriers' changes on switching also miss our mark. Eight are a mean of 0.7 eV (130%) from measured ones, which is worse than guessing no change. SrRuO₃'s screening length on BaTiO₃ is 2.1 and 3.4 times two measured ones. An electrode twice as thick moved two stacks' changes by 0.05 eV (14 and 10%). The four built-in voltages that we checked against measurements were a mean of 1.3 V (about 190%) off, and two had the wrong sign. These energies have no measured values to be checked against. Faces of nearly the same energy can have very different barriers, and the search can miss a lower one. Between HfO₂, Hf₀.₅Zr₀.₅O₂ and ZrO₂ on one electrode, beyond the usual shift between those films, 30% of the barriers differed by over 0.25 eV (14% of their mean), and the worst by 2.5 eV, which can reverse the change on switching. So such a difference may come from the face that was found, and not from the film or electrode.", "numerical_checks": {"polarised_upwards": "The relaxation took 6 DFT points, and left a largest force of 0.036 eV/Å. With the faces' tails fitted, r²SCAN+rVV10's voltage across the film, as the top's barrier less the bottom's, is -0.08 V, where a plain line gives -0.25. A single point with spin ended with no moment over 0.05 µB. A finer k-mesh moves PBEsol's barriers by up to 0.008 eV (0.2% of its gap), and the voltage across the film from -0.053 to -0.052 V (by 1%).", "polarised_downwards": "The relaxation took 8 DFT points, and left a largest force of 0.025 eV/Å. With the faces' tails fitted, r²SCAN+rVV10's voltage across the film, as the top's barrier less the bottom's, is -0.40 V, where a plain line gives -0.20. A single point with spin ended with no moment over 0.05 µB. A finer k-mesh moves PBEsol's barriers by up to 0.015 eV (0.4% of its gap), and the voltage across the film from -0.381 to -0.403 V (by 6%)."}, "the_film's_bulk": {"lattice": "stress-free", "atoms_in_its_cell": 12, "that_cell's_r²SCAN+rVV10_edges_A": [5.269, 5.059, 5.081], "angles_deg": [90.0, 90.0, 90.0], "gaps_eV": {"r²SCAN+rVV10": 4.39, "PBEsol": 3.83, "LDA": 3.79, "RPBE": 3.93, "TASK": 5.1, "HSE06": 5.53}, "the_polar_phase's_r²SCAN+rVV10_polarisation_across_the_film_uC_per_cm2": 54.3, "its_PBEsol_optical_permittivity": 5.43}, "the_electrodes": {"crystal": "bcc W", "face": "W(110)", "r²SCAN+rVV10_bulk_a_b_c_A": [3.153, 3.153, 3.153], "principal_strains_to_fit_the_film_percent": [2.6, 0.8], "atomic_planes": 5, "atoms_in_its_first_plane": {"W": 11}}, "on_switching": {"about": "Each polarity has its own lowest interfaces, so these include any change in their bonding or registry, which a real electrode may not follow. The effective screening length is ε₀ times the barrier's change over the displacement field's, and is negative where that bonding outweighs the imperfect screening.", "the_bottom_electrode": {"electron_barrier_with_the_polarisation_pointing_away_less_towards_it_eV": {"r²SCAN+rVV10": -0.35, "PBEsol": -0.33, "LDA": -0.31, "RPBE": -0.34, "TASK": -0.39, "the_methods_agree_in_sign": "yes", "PBEsol_on_a_finer_k-mesh": -0.34}, "r²SCAN+rVV10_effective_screening_length_A": -0.028}, "the_top_electrode": {"electron_barrier_with_the_polarisation_pointing_away_less_towards_it_eV": {"r²SCAN+rVV10": 0.02, "PBEsol": 0.0, "LDA": 0.01, "RPBE": -0.01, "TASK": 0.06, "the_methods_agree_in_sign": "too close to tell", "PBEsol_on_a_finer_k-mesh": -0.01}, "r²SCAN+rVV10_effective_screening_length_A": 0.002}, "built-in_voltage_as_the_top's_electron_barrier_less_the_bottom's_interpolated_to_no_displacement_field_V": {"r²SCAN+rVV10": -0.23, "PBEsol": -0.21, "LDA": -0.2, "RPBE": -0.21, "TASK": -0.23, "the_methods_agree_in_sign": "yes"}, "mean_of_the_two_electron_barriers_upwards_less_downwards_eV": {"r²SCAN+rVV10": -0.19, "PBEsol": -0.16, "LDA": -0.16, "RPBE": -0.17, "TASK": -0.22, "the_methods_agree_in_sign": "yes"}, "energy_polarised_upwards_less_downwards_J_per_m2": {"r²SCAN+rVV10": 0.01, "PBEsol": 0.03, "LDA": 0.01, "RPBE": 0.07, "the_methods_agree_in_sign": "too close to tell", "PBEsol_on_a_finer_k-mesh": 0.05}, "r²SCAN+rVV10_voltage_on_the_top_electrode_that_would_make_both_equally_stable_to_first_order_V": -0.01}, "what_the_change_does": {"about": "These are against the same capacitor with no change. The changed face was searched afresh, so they include any change in its reconstruction or registry, which can outweigh a small change's own effect. The N comes from N₂ at 0 K, with no zero-point energy or correction of the molecule's binding.", "without_the_change": "It stays polar, with 105% of the bulk's polarisation across its middle.", "polarised_upwards": {"outcome": "It stays polar, with 97% of the bulk's polarisation across its middle.", "shift_of_the_top's_electron_barrier_eV": {"r²SCAN+rVV10": -0.46, "PBEsol": -0.41, "LDA": -0.4, "RPBE": -0.43, "TASK": -0.5, "the_methods_agree_in_sign": "yes"}, "energy_of_the_change_eV_for_each_atom_added": {"r²SCAN+rVV10": -2.27, "PBEsol": -2.15, "LDA": -2.53, "RPBE": -1.47, "the_methods_agree_in_sign": "yes", "PBEsol_on_a_finer_k-mesh": -2.09}}, "polarised_downwards": {"outcome": "It stays polar, with 107% of the bulk's polarisation across its middle.", "shift_of_the_top's_electron_barrier_eV": {"r²SCAN+rVV10": -0.1, "PBEsol": -0.09, "LDA": -0.08, "RPBE": -0.09, "TASK": -0.07, "the_methods_agree_in_sign": "yes"}, "energy_of_the_change_eV_for_each_atom_added": {"r²SCAN+rVV10": -2.29, "PBEsol": -2.19, "LDA": -2.54, "RPBE": -1.58, "the_methods_agree_in_sign": "yes", "PBEsol_on_a_finer_k-mesh": -2.17}}}, "polarised_upwards": {"outcome": "It stays polar, with 97% of the bulk's polarisation across its middle.", "between_the_outermost_cation_planes_A": 17.69, "barriers_at_the_bottom_and_top_eV": {"HSE06's edges on r²SCAN+rVV10's line-up": {"for_electrons": [1.95, 1.87], "for_holes": [3.61, 3.69]}, "r²SCAN+rVV10": {"for_electrons": [1.54, 1.46], "for_holes": [2.89, 2.96]}, "PBEsol": {"for_electrons": [1.29, 1.23], "for_holes": [2.57, 2.63]}, "LDA": {"for_electrons": [1.24, 1.19], "for_holes": [2.58, 2.63]}, "RPBE": {"for_electrons": [1.34, 1.29], "for_holes": [2.62, 2.68]}, "TASK": {"for_electrons": [1.84, 1.76], "for_holes": [3.29, 3.37]}, "PBEsol_on_a_finer_k-mesh": {"for_electrons": [1.28, 1.23], "for_holes": [2.58, 2.63]}}, "upward_field_in_the_film_MV_per_cm": {"r²SCAN+rVV10": -0.4, "PBEsol": -0.3, "LDA": -0.3, "RPBE": -0.3, "TASK": -0.5}, "r²SCAN+rVV10_in_the_middle": {"upward_polarisation_of_its_structure_at_no_field_uC_per_cm2": 52.7, "upward_displacement_field_uC_per_cm2": 52.5, "strain_across_the_film_percent": -0.1}, "r²SCAN+rVV10_cation_planes_from_the_bottom": {"height_A": [0.0, 2.51, 5.07, 7.61, 10.15, 12.68, 15.22, 17.69], "cations'_offset_above_their_layer's_anions_A": [null, 0.26, 0.28, 0.28, 0.29, 0.29, 0.3, null], "that_offset_in_the_bulk_A": [0.29, 0.29, 0.29, 0.29, 0.29, 0.29, 0.29, 0.29], "states_at_the_Fermi_level_per_eV_and_cation": [0.093, 0.0058, 0.00029, 2.3e-05, 2.5e-05, 0.00037, 0.0045, 0.077], "cations'_mean_Bader_charge_e": [2.45, 2.68, 2.68, 2.68, 2.68, 2.68, 2.68, 2.45]}, "r²SCAN+rVV10_interfaces": {"bottom": {"outermost_cations_to_the_electrode's_first_plane_A": 2.78, "that_plane's_buckling_A": 0.26, "outermost_non-metals'_heights_beyond_those_cations_A": {"O": [1.16, 1.18, 1.22, 1.26, 1.37, 1.39]}, "contacts_from_the_film_to_the_electrode": [{"pair": "O–W", "per_nm2": 17.5, "shortest_and_mean_A": [2.04, 2.16]}, {"pair": "Zr–W", "per_nm2": 28.8, "shortest_and_mean_A": [2.98, 3.45]}], "Bader_charge_of_the_electrode's_nearer_half_e_per_nm2": 3.07, "outermost_non-metals'_mean_Bader_charges_e": {"O": -1.26}, "search": "PET-MAD relaxed 192 structures, and DFT tried 4. In J/m² over the chosen one they had 0.00, 0.00, 0.13, 0.08 in r²SCAN+rVV10, roughly, and 0.00, 0.00, 0.08, 0.11 on PET-MAD."}, "top": {"outermost_cations_to_the_electrode's_first_plane_A": 2.69, "that_plane's_buckling_A": 0.59, "outermost_non-metals'_heights_beyond_those_cations_A": {"N": [1.46, 1.49, 1.52], "O": [0.26, 0.31, 0.49, 0.62, 0.66, 1.29]}, "contacts_from_the_film_to_the_electrode": [{"pair": "N–W", "per_nm2": 11.3, "shortest_and_mean_A": [2.0, 2.11]}, {"pair": "O–W", "per_nm2": 10.0, "shortest_and_mean_A": [2.04, 2.16]}, {"pair": "Zr–W", "per_nm2": 30.0, "shortest_and_mean_A": [2.8, 3.39]}], "the_film_is_reconstructed_here": "Its atoms under the outermost cations lie up to 0.5 Å from the bulk's sites.", "Bader_charge_of_the_electrode's_nearer_half_e_per_nm2": 4.61, "outermost_non-metals'_mean_Bader_charges_e": {"N": -1.48, "O": -1.27}, "search": "PET-MAD relaxed 192 structures, and DFT tried 4. In J/m² over the chosen one they had 0.00, 0.00, 0.11, 0.15 in r²SCAN+rVV10, roughly, and -0.03, 0.00, 0.06, 0.06 on PET-MAD."}}, "r²SCAN+rVV10_structure": {"formula": "O96Zr48N3W55", "cell_A": [[5.269, 0.0, 0.0], [0.0, 15.177, 0.0], [1.709, -5.147, 31.951]], "only_these_atoms_are_printed": "those from 0.7 Å inside the outermost cations' planes to 3.7 Å outside", "atoms_x_y_z_A": "W 3.23 8.29 -2.93; W 0.44 9.80 -2.88; W 3.69 5.72 -2.83; W 4.43 0.21 -2.83; W 1.35 4.41 -2.79; W 2.09 14.02 -2.76; W 1.51 1.55 -2.76; W 0.77 7.01 -2.75; W 4.09 2.79 -2.72; W 2.87 11.00 -2.68; W 5.13 12.34 -2.67; O 0.64 3.11 -1.39; O 3.24 4.20 -1.37; O 3.56 14.31 -1.26; O 0.59 8.53 -1.22; O 3.16 9.42 -1.18; O 0.82 13.42 -1.16; Zr 5.01 5.03 -0.04; Zr 2.35 7.74 -0.03; Zr 2.42 2.56 -0.01; Zr 2.50 12.71 0.00; Zr 4.99 10.07 0.03; Zr 5.13 15.06 0.04; O 3.35 6.05 0.68; Zr 2.41 10.32 17.49; Zr 5.16 7.54 17.66; Zr 2.77 15.13 17.67; Zr 0.18 2.54 17.68; Zr 0.09 12.91 17.79; Zr 2.65 4.93 17.84; O 4.84 0.59 17.95; O 2.19 1.80 18.00; O 1.78 6.79 18.18; O 4.03 11.37 18.31; O 4.50 5.74 18.35; O 1.50 11.59 18.98; N 1.34 14.22 19.15; N 0.37 8.88 19.18; N 1.18 3.71 19.20; W 5.18 0.39 20.07; W 2.46 2.08 20.13; W 1.64 7.40 20.20; W 3.53 11.56 20.28; W 4.35 6.00 20.38; W 4.00 8.72 20.46; W 2.98 14.33 20.46; W 4.83 3.25 20.47; W 0.65 12.84 20.53; W 1.12 10.16 20.53; W 2.05 4.77 20.66"}}, "polarised_downwards": {"outcome": "It stays polar, with 107% of the bulk's polarisation across its middle.", "between_the_outermost_cation_planes_A": 17.69, "barriers_at_the_bottom_and_top_eV": {"HSE06's edges on r²SCAN+rVV10's line-up": {"for_electrons": [2.3, 1.9], "for_holes": [3.25, 3.66]}, "r²SCAN+rVV10": {"for_electrons": [1.89, 1.49], "for_holes": [2.53, 2.93]}, "PBEsol": {"for_electrons": [1.61, 1.23], "for_holes": [2.24, 2.62]}, "LDA": {"for_electrons": [1.56, 1.19], "for_holes": [2.26, 2.62]}, "RPBE": {"for_electrons": [1.68, 1.28], "for_holes": [2.28, 2.67]}, "TASK": {"for_electrons": [2.23, 1.82], "for_holes": [2.9, 3.31]}, "PBEsol_on_a_finer_k-mesh": {"for_electrons": [1.62, 1.22], "for_holes": [2.23, 2.64]}}, "upward_field_in_the_film_MV_per_cm": {"r²SCAN+rVV10": -2.3, "PBEsol": -2.2, "LDA": -2.0, "RPBE": -2.3, "TASK": -2.3}, "r²SCAN+rVV10_in_the_middle": {"upward_polarisation_of_its_structure_at_no_field_uC_per_cm2": -58.0, "upward_displacement_field_uC_per_cm2": -59.1, "strain_across_the_film_percent": -0.3}, "r²SCAN+rVV10_cation_planes_from_the_bottom": {"height_A": [0.0, 2.5, 5.03, 7.56, 10.09, 12.63, 15.18, 17.69], "cations'_offset_above_their_layer's_anions_A": [null, -0.32, -0.32, -0.31, -0.31, -0.3, -0.29, null], "that_offset_in_the_bulk_A": [-0.29, -0.29, -0.29, -0.29, -0.29, -0.29, -0.29, -0.29], "states_at_the_Fermi_level_per_eV_and_cation": [0.19, 0.0074, 0.00055, 4.3e-05, 1.8e-05, 0.00018, 0.0039, 0.068], "cations'_mean_Bader_charge_e": [2.28, 2.67, 2.68, 2.68, 2.68, 2.68, 2.68, 2.55]}, "r²SCAN+rVV10_interfaces": {"bottom": {"outermost_cations_to_the_electrode's_first_plane_A": 2.56, "that_plane's_buckling_A": 0.34, "outermost_non-metals'_heights_beyond_those_cations_A": {"O": [0.32, 0.36, 0.43, 0.47, 0.53, 0.92]}, "contacts_from_the_film_to_the_electrode": [{"pair": "O–W", "per_nm2": 8.8, "shortest_and_mean_A": [2.0, 2.08]}, {"pair": "Zr–W", "per_nm2": 28.8, "shortest_and_mean_A": [2.83, 3.25]}], "Bader_charge_of_the_electrode's_nearer_half_e_per_nm2": 0.04, "outermost_non-metals'_mean_Bader_charges_e": {"O": -1.26}, "search": "PET-MAD relaxed 192 structures, and DFT tried 4. In J/m² over the chosen one they had 0.00, 0.00, 0.11, 0.10 in r²SCAN+rVV10, roughly, and 0.00, 0.08, 0.10, 0.11 on PET-MAD."}, "top": {"outermost_cations_to_the_electrode's_first_plane_A": 2.95, "that_plane's_buckling_A": 0.17, "outermost_non-metals'_heights_beyond_those_cations_A": {"N": [1.64, 1.74, 1.77], "O": [1.24, 1.28, 1.31, 1.56, 1.62, 1.63]}, "contacts_from_the_film_to_the_electrode": [{"pair": "N–W", "per_nm2": 11.3, "shortest_and_mean_A": [1.99, 2.08]}, {"pair": "O–W", "per_nm2": 18.8, "shortest_and_mean_A": [2.04, 2.17]}, {"pair": "Zr–W", "per_nm2": 25.0, "shortest_and_mean_A": [3.0, 3.53]}], "Bader_charge_of_the_electrode's_nearer_half_e_per_nm2": 7.6, "outermost_non-metals'_mean_Bader_charges_e": {"N": -1.41, "O": -1.23}, "search": "PET-MAD relaxed 192 structures, and DFT tried 4. In J/m² over the chosen one they had 0.00, 0.05, 0.14, 0.18 in r²SCAN+rVV10, roughly, and 0.00, 0.04, 0.16, 0.20 on PET-MAD."}}, "r²SCAN+rVV10_structure": {"formula": "O96Zr48N3W55", "cell_A": [[5.269, 0.0, 0.0], [0.0, 15.177, 0.0], [-0.636, 3.389, 31.974]], "only_these_atoms_are_printed": "those from 0.7 Å inside the outermost cations' planes to 3.7 Å outside", "atoms_x_y_z_A": "W 5.01 12.07 -2.74; W 2.68 10.72 -2.73; W 0.81 6.56 -2.60; W 1.60 1.05 -2.60; W 3.73 5.20 -2.59; W 3.94 2.41 -2.58; W 1.19 3.79 -2.56; W 2.06 13.41 -2.47; W 0.36 9.41 -2.42; W 4.55 14.87 -2.42; W 3.14 7.91 -2.40; O 3.77 3.80 -0.92; O 1.11 3.90 -0.53; O 1.93 13.40 -0.47; O 4.51 14.57 -0.43; O 0.50 9.40 -0.36; O 3.15 8.14 -0.32; Zr 2.45 5.32 -0.06; Zr 5.17 2.39 -0.03; Zr 5.11 7.49 0.00; Zr 5.25 12.70 0.03; Zr 2.56 0.11 0.03; Zr 2.50 10.06 0.03; O 1.86 4.11 17.07; Zr 2.83 12.68 17.44; Zr 0.25 10.03 17.67; Zr 0.20 0.18 17.68; Zr 0.11 5.10 17.75; Zr 2.83 2.43 17.75; Zr 2.72 7.54 17.85; O 1.95 0.87 18.93; O 4.44 6.62 18.97; O 4.50 1.63 19.00; O 1.70 5.84 19.25; O 3.72 9.99 19.31; O 0.75 11.38 19.32; N 1.20 8.65 19.33; N 3.18 12.85 19.43; N 0.32 14.22 19.46; W 2.07 14.27 20.54; W 4.09 3.09 20.56; W 0.49 7.19 20.58; W 3.46 5.76 20.59; W 2.50 11.39 20.64; W 4.89 12.77 20.64; W 0.06 9.93 20.67; W 4.52 0.34 20.70; W 1.11 4.40 20.70; W 1.69 1.86 20.70; W 2.83 8.68 20.71"}}, "run_times": ["r²SCAN+rVV10 relaxation of the film's bulk crystal in VASP (12 atoms): 608 s on 32 vCPUs (AMD EPYC).", "r²SCAN+rVV10, PBEsol, LDA, RPBE, TASK band edges of the film's bulk crystal in VASP (12 atoms): 92 s on 32 vCPUs (AMD EPYC).", "HSE06 band edges of the film's bulk crystal in VASP (12 atoms): 2,387 s on 32 vCPUs (AMD EPYC).", "r²SCAN+rVV10 Berry phases and PBEsol optical permittivity of the film's bulk crystal in VASP (12 atoms): 736 s on 32 vCPUs (AMD EPYC).", "r²SCAN+rVV10 relaxation of an electrode's bulk crystal in VASP (2 atoms): 181 s on 16 vCPUs (AMD EPYC).", "r²SCAN+rVV10 relaxation and single points of a molecule in VASP (2 atoms): 178 s on 16 vCPUs (AMD EPYC).", "search for an interface's structure with the learned potential PET-MAD, 4 runs (127 to 130 atoms): 561 to 892 s each on 32 vCPUs (AMD EPYC, Intel Xeon).", "first relaxation of a capacitor with the learned potential PET-MAD, 18 runs (163 to 202 atoms): 16 to 37 s each on 8 vCPUs (AMD EPYC, Intel Xeon).", "r²SCAN+rVV10 relaxation of a capacitor in VASP, with steps from PET-MAD, 18 runs (163 to 202 atoms): 1,804 to 4,356 s each on 32 vCPUs (AMD EPYC, Intel Xeon).", "r²SCAN+rVV10 single point of a capacitor in VASP, with Bader charges by critic2, 3 runs (199 to 202 atoms): 1,155 to 1,462 s each on 32 vCPUs (AMD EPYC, Intel Xeon).", "PBEsol, LDA, RPBE single points of a capacitor in VASP, 3 runs (199 to 202 atoms): 1,210 to 1,298 s each on 32 vCPUs (AMD EPYC, Intel Xeon).", "PBEsol single point of a capacitor in VASP, 3 runs (199 to 202 atoms): 1,142 to 1,374 s each on 32 vCPUs (Intel Xeon).", "r²SCAN+rVV10 single point of a capacitor with spin in VASP, 3 runs (199 to 202 atoms): 2,819 to 3,011 s each on 32 vCPUs (AMD EPYC, Intel Xeon).", "TASK single point of a capacitor in VASP, 3 runs (199 to 202 atoms): 1,643 to 1,827 s each on 32 vCPUs (AMD EPYC).", "r²SCAN+rVV10 band edges and Berry phase of a crystal that repeats the film's middle in VASP, 3 runs (12 atoms): 105 to 226 s each on 32 vCPUs (AMD EPYC)."]}